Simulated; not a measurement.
{"material": "amorphous Al₀.₈Si₀.₂O₁.₆ on Si₃Ge", "family": "amorphous insulators on silicon, germanium and other cubic channels", "design": {"channel": "Si3Ge", "host": "Al", "guest": "Si", "share": 0.2, "nitrogen": 0}, "what": "one cell of amorphous Al₀.₈Si₀.₂O₁.₆", "formula": "Al36O72Si9", "method": "Quenched from the melt with the learned potential PET-MAD, which also gave the vibrations, and relaxed with its cell in r²SCAN (our DFT code). The gap with vibrations is from one snapshot, so its difference from the gap at rest is noisy. A gap is at Γ. It passes over one filled level for every 20 anions, and up to as many empty ones that are spread over fewer than ten atoms. Our DFT code is version 0.2.0, and VASP is version 6.6.1, in our patched build r10. PET-MAD gives forces in two ways, as the gradient of its energy and by a quicker direct prediction, which needn't agree with it. This cell was quenched with the gradient, and the glasses in the method's own check against measurements with the direct forces. The optical permittivity is from r²SCAN in VASP.", "check_against_measurements": {"summary": "This method failed its check, against internal photoemission from one group on 12 channels and photoemission from seven groups on silicon. Between channels, a change in the insulator's conduction edge over the channel's valence edge was 0.68 eV off (root mean square), where 0.5 was allowed and predicting no change gives 0.70. A change of insulator was 0.69 eV off for electrons, against 0.64, and 0.87 for holes, against 0.92. Without silica, both were about twice as far off as predicting no change. Against internal photoemission, the conduction edges of insulators other than silica lay 0.5 eV too low on silicon, on average, and 0.5 eV too high on germanium. Barriers for holes were 0.7 eV too high on average, and Al₂O₃'s and HfO₂'s on silicon 0.9 to 2.3 eV too high. Nine of the alloy channels weren't compared, SiGe among them. The channel's gap, which the barrier for electrons subtracts, is unchecked, as are the density, the permittivity and the bonds.", "properties": {}}, "caveats": ["By our own rule, a cell is partly crystallised if its cations' strongest Bragg peak is over half a perfect crystal's. Glassy ones have 0.15 to 0.4 of it, and some lie between.", "The hybrid's gaps of these glasses can miss those of real films by about 2 eV either way. Silica's is 9.9 eV against a measured 8.9 (Afanas'ev and Stesmans, 2000)."], "quench_ps": 13.8, "partly_crystallised": false, "density_g_cm3": 2.866, "optical_permittivity_zz": 2.616, "gap_ev": {"r2scan": 4.563, "hse06": 5.69, "dielectric_dependent_pbe0": 7.797, "dielectric_dependent_pbe0_with_vibrations": 7.657}, "cations": {"Al": {"anions_around": 4.5, "median_bond_angstrom": 1.807}, "Si": {"anions_around": 4.0, "median_bond_angstrom": 1.61}}, "largest_force_left_ev_angstrom": 0.017, "structure_from_learned_potential": {"lattice_angstrom": [[11.148, 0.0, 0.0], [0.0, 11.148, 0.0], [0.0, 0.0, 11.148]], "sites_fractional": [["Al", 0.983, 0.1933, 0.5941], ["O", 0.7993, 0.8132, 0.3622], ["Al", 0.3883, 0.2773, 0.2128], ["O", 0.7412, 0.4033, 0.5627], ["O", 0.859, 0.4343, 0.3148], ["O", 0.5226, 0.5206, 0.9535], ["O", 0.2369, 0.2459, 0.2239], ["Al", 0.4968, 0.1583, 0.6792], ["O", 0.9744, 0.4703, 0.5361], ["Al", 0.1493, 0.6711, 0.9914], ["O", 0.1175, 0.111, 0.6079], ["O", 0.4724, 0.1395, 0.1974], ["O", 0.7091, 0.8692, 0.6095], ["O", 0.0457, 0.887, 0.7053], ["Al", 0.4089, 0.9888, 0.1723], ["O", 0.6516, 0.0251, 0.0181], ["O", 0.6322, 0.119, 0.6005], ["O", 0.1048, 0.947, 0.9284], ["O", 0.4727, 0.8806, 0.6639], ["O", 0.0185, 0.9053, 0.4319], ["O", 0.9136, 0.1338, 0.2762], ["O", 0.2203, 0.5406, 0.4627], ["O", 0.3855, 0.3966, 0.3131], ["O", 0.9785, 0.0043, 0.0844], ["O", 0.6061, 0.5406, 0.7325], ["Al", 0.2019, 0.5947, 0.7672], ["Si", 0.8728, 0.2606, 0.8288], ["O", 0.5961, 0.7817, 0.8808], ["Al", 0.6042, 0.8673, 0.7385], ["Al", 0.5712, 0.3853, 0.0253], ["Si", 0.3409, 0.5882, 0.5255], ["O", 0.2078, 0.1667, 0.8876], ["Al", 0.2172, 0.3285, 0.8341], ["O", 0.0559, 0.1986, 0.0924], ["O", 0.9557, 0.7948, 0.1814], ["O", 0.115, 0.4564, 0.7962], ["Al", 0.9943, 0.5294, 0.2463], ["Al", 0.7196, 0.4104, 0.2491], ["O", 0.993, 0.6346, 0.3703], ["O", 0.372, 0.392, 0.8305], ["O", 0.158, 0.7786, 0.317], ["Al", 0.0454, 0.8622, 0.0629], ["Al", 0.88, 0.371, 0.4577], ["O", 0.8981, 0.0592, 0.6002], ["Al", 0.6202, 0.869, 0.0231], ["O", 0.6987, 0.0346, 0.2711], ["O", 0.1293, 0.0387, 0.269], ["O", 0.2124, 0.3759, 0.9959], ["Al", 0.0746, 0.5862, 0.4994], ["O", 0.271, 0.9514, 0.7766], ["Al", 0.3553, 0.4625, 0.9743], ["O", 0.3605, 0.6892, 0.2311], ["O", 0.6074, 0.4815, 0.327], ["Al", 0.0686, 0.1034, 0.9544], ["Al", 0.4251, 0.7831, 0.3428], ["Al", 0.1482, 0.2916, 0.3596], ["Al", 0.8637, 0.7092, 0.0696], ["Al", 0.6497, 0.2702, 0.5458], ["Al", 0.052, 0.9618, 0.5724], ["O", 0.3811, 0.7169, 0.48], ["O", 0.7009, 0.4382, 0.0962], ["Al", 0.9892, 0.4826, 0.6964], ["Al", 0.6199, 0.137, 0.1331], ["Al", 0.3324, 0.062, 0.8902], ["O", 0.8816, 0.3704, 0.9226], ["O", 0.5807, 0.8059, 0.3728], ["O", 0.4281, 0.3673, 0.0861], ["O", 0.5306, 0.3113, 0.664], ["O", 0.3477, 0.9254, 0.308], ["O", 0.9529, 0.1482, 0.8657], ["O", 0.3626, 0.1027, 0.6136], ["O", 0.6864, 0.9924, 0.7921], ["O", 0.7333, 0.7996, 0.1113], ["O", 0.4544, 0.4887, 0.519], ["O", 0.4781, 0.1116, 0.829], ["O", 0.9956, 0.7323, 0.9764], ["O", 0.012, 0.2666, 0.4548], ["Al", 0.338, 0.9403, 0.6288], ["O", 0.7805, 0.2232, 0.4432], ["Si", 0.2206, 0.7099, 0.207], ["Si", 0.0214, 0.0905, 0.1917], ["Si", 0.4993, 0.4139, 0.3954], ["O", 0.2211, 0.927, 0.5255], ["O", 0.6107, 0.2359, 0.0019], ["Si", 0.2431, 0.1886, 0.5867], ["Si", 0.7769, 0.1518, 0.3148], ["O", 0.8434, 0.5386, 0.7275], ["O", 0.1385, 0.598, 0.154], ["O", 0.3375, 0.5733, 0.6762], ["O", 0.0803, 0.3945, 0.253], ["O", 0.2539, 0.2302, 0.4523], ["O", 0.9043, 0.5581, 0.119], ["O", 0.708, 0.2466, 0.2243], ["O", 0.7131, 0.6352, 0.543], ["O", 0.5352, 0.8876, 0.1591], ["Al", 0.96, 0.7914, 0.3385], ["Al", 0.1468, 0.3247, 0.1235], ["O", 0.7382, 0.2166, 0.8022], ["O", 0.1756, 0.7412, 0.836], ["Si", 0.1437, 0.8782, 0.8064], ["O", 0.1952, 0.7976, 0.0869], ["Al", 0.6984, 0.7748, 0.4805], ["O", 0.5465, 0.2832, 0.4314], ["Al", 0.6386, 0.1203, 0.8867], ["Al", 0.1893, 0.9255, 0.367], ["Al", 0.4569, 0.4484, 0.7028], ["Al", 0.8228, 0.4837, 0.0062], ["O", 0.3532, 0.0037, 0.0294], ["O", 0.087, 0.6207, 0.6522], ["O", 0.2355, 0.2948, 0.6787], ["O", 0.7651, 0.6198, 0.9509], ["Al", 0.68, 0.8672, 0.257], ["Si", 0.7302, 0.5323, 0.6399], ["O", 0.2697, 0.587, 0.9323], ["Al", 0.6227, 0.6191, 0.8815], ["Al", 0.752, 0.0217, 0.6477], ["O", 0.9379, 0.3054, 0.6992]]}, "structure_after_r2scan": {"lattice_angstrom": [[10.921, 0.031, 0.119], [0.031, 11.254, -0.082], [0.119, -0.082, 11.204]], "sites_fractional": [["Al", 0.9816, 0.1949, 0.5881], ["O", 0.8019, 0.8143, 0.3632], ["Al", 0.387, 0.2738, 0.2111], ["O", 0.7371, 0.4065, 0.5599], ["O", 0.8599, 0.435, 0.3144], ["O", 0.5234, 0.5175, 0.9564], ["O", 0.2334, 0.2388, 0.2227], ["Al", 0.4968, 0.1619, 0.6827], ["O", 0.9714, 0.4721, 0.5369], ["Al", 0.1513, 0.6748, 0.992], ["O", 0.1179, 0.1133, 0.6068], ["O", 0.4728, 0.1378, 0.199], ["O", 0.7125, 0.8699, 0.6082], ["O", 0.0456, 0.8896, 0.7075], ["Al", 0.4063, 0.9892, 0.1731], ["O", 0.6561, 0.0241, 0.0168], ["O", 0.633, 0.1215, 0.5993], ["O", 0.1051, 0.9482, 0.9308], ["O", 0.4742, 0.8746, 0.6657], ["O", 0.0206, 0.9099, 0.4333], ["O", 0.9207, 0.1333, 0.2828], ["O", 0.2191, 0.5373, 0.4638], ["O", 0.3767, 0.3897, 0.3162], ["O", 0.9665, 0.0035, 0.0838], ["O", 0.6002, 0.542, 0.733], ["Al", 0.1988, 0.5948, 0.768], ["Si", 0.8696, 0.2623, 0.8263], ["O", 0.5999, 0.7816, 0.8823], ["Al", 0.6071, 0.8653, 0.7401], ["Al", 0.5715, 0.383, 0.0261], ["Si", 0.3408, 0.5865, 0.5257], ["O", 0.205, 0.1675, 0.8863], ["Al", 0.2149, 0.3282, 0.8331], ["O", 0.0537, 0.194, 0.0918], ["O", 0.9595, 0.7946, 0.184], ["O", 0.1125, 0.4559, 0.7938], ["Al", 0.9973, 0.5318, 0.2468], ["Al", 0.7212, 0.4072, 0.247], ["O", 0.9921, 0.6355, 0.373], ["O", 0.371, 0.392, 0.8313], ["O", 0.1577, 0.7779, 0.319], ["Al", 0.0458, 0.8657, 0.0661], ["Al", 0.8801, 0.3733, 0.4558], ["O", 0.899, 0.0604, 0.5986], ["Al", 0.6242, 0.8697, 0.0246], ["O", 0.7017, 0.0348, 0.2723], ["O", 0.132, 0.0217, 0.2529], ["O", 0.2064, 0.3751, 0.9957], ["Al", 0.0715, 0.5871, 0.5016], ["O", 0.2721, 0.9541, 0.7766], ["Al", 0.3519, 0.461, 0.9751], ["O", 0.3646, 0.69, 0.2303], ["O", 0.6013, 0.4785, 0.3193], ["Al", 0.0632, 0.1036, 0.9518], ["Al", 0.4242, 0.7824, 0.3442], ["Al", 0.157, 0.3001, 0.3612], ["Al", 0.866, 0.7086, 0.0734], ["Al", 0.6476, 0.2716, 0.5439], ["Al", 0.0529, 0.9644, 0.5756], ["O", 0.3792, 0.7139, 0.4796], ["O", 0.7034, 0.4331, 0.0958], ["Al", 0.9863, 0.4822, 0.6961], ["Al", 0.624, 0.1349, 0.1338], ["Al", 0.3305, 0.0627, 0.8921], ["O", 0.8824, 0.3728, 0.9186], ["O", 0.5804, 0.8077, 0.3739], ["O", 0.424, 0.3667, 0.0873], ["O", 0.527, 0.3123, 0.6605], ["O", 0.3481, 0.9239, 0.3091], ["O", 0.9476, 0.1493, 0.8645], ["O", 0.3665, 0.1009, 0.6129], ["O", 0.6853, 0.9939, 0.79], ["O", 0.7363, 0.8011, 0.1132], ["O", 0.4545, 0.4867, 0.5163], ["O", 0.4766, 0.1152, 0.8307], ["O", 0.997, 0.7357, 0.9778], ["O", 0.0162, 0.2719, 0.4538], ["Al", 0.3415, 0.9408, 0.6284], ["O", 0.7827, 0.2252, 0.444], ["Si", 0.2227, 0.7118, 0.206], ["Si", 0.0215, 0.0853, 0.1887], ["Si", 0.4957, 0.4102, 0.3926], ["O", 0.2238, 0.9273, 0.5259], ["O", 0.6103, 0.2331, 0.0066], ["Si", 0.2467, 0.1877, 0.5849], ["Si", 0.7791, 0.1517, 0.3165], ["O", 0.8377, 0.5397, 0.7274], ["O", 0.1403, 0.6016, 0.1537], ["O", 0.3361, 0.5714, 0.6754], ["O", 0.087, 0.399, 0.2535], ["O", 0.2578, 0.2259, 0.4505], ["O", 0.9059, 0.5591, 0.1208], ["O", 0.7136, 0.2441, 0.2241], ["O", 0.7094, 0.6376, 0.5439], ["O", 0.5365, 0.8907, 0.1599], ["Al", 0.9664, 0.7925, 0.34], ["Al", 0.1447, 0.3195, 0.1237], ["O", 0.7317, 0.2205, 0.803], ["O", 0.1799, 0.7435, 0.8349], ["Si", 0.1446, 0.8788, 0.8072], ["O", 0.1993, 0.7987, 0.0875], ["Al", 0.698, 0.7754, 0.4804], ["O", 0.5478, 0.2827, 0.4273], ["Al", 0.6382, 0.1198, 0.889], ["Al", 0.1879, 0.9253, 0.368], ["Al", 0.4542, 0.4486, 0.7033], ["Al", 0.8254, 0.4849, 0.0074], ["O", 0.353, 0.007, 0.0304], ["O", 0.0836, 0.6208, 0.6544], ["O", 0.2402, 0.2936, 0.678], ["O", 0.7651, 0.6187, 0.9554], ["Al", 0.6821, 0.8688, 0.2589], ["Si", 0.7257, 0.5344, 0.6379], ["O", 0.267, 0.5847, 0.9295], ["Al", 0.6228, 0.6181, 0.8835], ["Al", 0.7505, 0.022, 0.6451], ["O", 0.9353, 0.3051, 0.6964]]}, "run_times": ["r²SCAN and HSE06 on the channel's crystal in our DFT code (8 atoms): 120 s on 16 vCPUs (Intel Xeon).", "melt and quench of the insulator on the channel with PET-MAD, 10 runs (247 atoms): 1,087 to 2,044 s each on 16 vCPUs (AMD EPYC, Intel Xeon).", "r²SCAN relaxation of the stack in our DFT code, 10 runs (247 atoms): 104 to 274 s each on 16 vCPUs (AMD EPYC, Intel Xeon).", "melt, quench and vibrations of the glass with PET-MAD, on its energy's gradient, 6 runs (117 atoms): 5,749 to 5,872 s each on 4 vCPUs (AMD EPYC).", "r²SCAN relaxation of the glass in our DFT code, 6 runs (117 atoms): 71 to 146 s each on 16 vCPUs (AMD EPYC).", "levels of the glass in our DFT code, once with HSE06 and twice with dielectric-dependent PBE0, 6 runs (117 atoms): 137 to 496 s each on 16 vCPUs (AMD EPYC, Intel Xeon)."]}